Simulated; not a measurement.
{"formula": "Cs3TlBr4", "space_group": "P2/c", "property": "spin–orbit splittings at the band edges", "method": {"name": "r²SCAN with spin–orbit coupling", "program": "dft", "known_error": "In our tests on 11 semiconductors with no atom heavier than tellurium, r²SCAN's split-off energies were typically 5% under the measured ones (in Carrier and Wei, arXiv:cond-mat/0403409), while its gaps are usually too narrow, and its spin splittings have had only one test against measurement (Sakano et al., arXiv:1205.3005)."}, "notes": ["The bands, and so the gap, were made self-consistent with spin–orbit coupling, with no atom moved.", "The crystal has an inversion, which with time reversal keeps every level twofold, so no band's spins are split.", "The ground state's gap with the coupling is from another run, whose band edges were sought in another way.", "Coordinates of k are in the reciprocal axes of the conventional cell.", "The remaining notes are on the crystal's structure and ground state.", "Without spin–orbit coupling, the gap in r²SCAN+rVV10 of a halide of Tl or Pb is typically about 10% too narrow.", "With spin–orbit coupling a gap in r²SCAN+rVV10 is usually too narrow, so it needn't be nearer the real one than the gap without."], "values": {"r²SCAN_gap_without_the_coupling_eV": 4.28, "r²SCAN_gap_with_the_coupling_eV": 3.94, "valence_top_at": "zone-boundary point k = (0.5, 0, 0)", "conduction_bottom_at": "zone-boundary point k = (0.5, 0, 0)", "valence_spin_splitting_meV": 0, "valence_spin_splitting_coefficient_α_eV_Å": 0, "conduction_spin_splitting_meV": 0, "conduction_spin_splitting_coefficient_α_eV_Å": 0}, "structure": {"cell": {"a": 8.652, "b": 10.013, "c": 8.643, "beta": 109.63}, "sites": [["Cs", "2e", 0, 0.123, 0.25], ["Cs", "2e", 0, 0.6295, 0.25], ["Cs", "2f", 0.5, 0.3729, 0.25], ["Tl", "2f", 0.5, 0.8788, 0.25], ["Br", "4g", 0.2562, 0.3662, 0.5092], ["Br", "4g", 0.27, 0.114, 0.9995]], "relaxed_in": "r²SCAN+rVV10", "starting_structure": "a calculated one from the Alexandria database"}, "ground_state": {"method": "r²SCAN+rVV10", "program": "dft", "energy_above_hull_meV_per_atom": 50, "magnetic_order": "none"}, "notes_on_the_results": {"notes": ["Without the coupling, neither edge is a threefold level that lies clear of the other bands, so no split-off energy is given."]}, "run_times": {"this_property": ["r²SCAN single point (16 atoms, 16 k-points): 14 s on 4 vCPUs (Intel Xeon).", "r²SCAN single point (16 atoms, 60 k-points): 22 s on 16 vCPUs (Intel Xeon).", "r²SCAN single point with band energies, 2 runs (16 atoms, 16 k-points): 12 s (bands at 17 k-points) and 21 s (bands at 59 k-points) on 16 vCPUs (Intel Xeon).", "r²SCAN single point with band energies (16 atoms, 16 k-points, bands at 10 k-points): 29 s on 4 vCPUs (Intel Xeon).", "r²SCAN+SOC single point with band energies (16 atoms, 16 k-points, with a search for the band edges over many further k-points): 38 s on 16 vCPUs (Intel Xeon).", "Together these used 28 vCPU-minutes."]}}